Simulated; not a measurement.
{"formula": "Gd2Cl5", "space_group": "P2_1/m", "property": "Bader charges", "method": {"name": "r²SCAN+rVV10, with Bader's analysis of the density", "program": "our DFT code", "known_error": "In our tests on over 100 crystals, our DFT code's and VASP's mean charges of an element differed by 0.01 e in the median, and by about 0.3 e at most, in perchlorates, where our DFT code's match a calculation with all the electrons."}, "notes": ["A Bader charge is not an oxidation state: in a salt it's usually smaller, and in an alloy it also counts how the atoms share the space.", "Our own script averages the atoms' charges, and gives any maximum of the density on a bond between two like atoms of a non-metal or metalloid to those atoms.", "The remaining notes are on the crystal's structure and ground state.", "r²SCAN+rVV10 can choose the wrong magnetic order, or give one to a crystal that really has none."], "caution": "The crystal's structure or ground state is in some doubt; see the notes after the results.", "structure": {"cell": {"a": 7.209, "b": 3.895, "c": 12.314, "beta": 88.71}, "sites": [["Gd", "2e", 0.0744, 0.25, 0.1617], ["Gd", "2e", 0.5749, 0.25, 0.6597], ["Cl", "2e", 0.1459, 0.25, 0.9299], ["Cl", "2e", 0.3116, 0.25, 0.4883], ["Cl", "2e", 0.6677, 0.25, 0.2716], ["Cl", "2e", 0.6539, 0.25, 0.8801], ["Cl", "2e", 0.9554, 0.25, 0.6779]], "relaxed_in": "r²SCAN+rVV10", "starting_structure": "a calculated one, made by putting other elements into a structure from the Materials Project or the Crystallography Open Database and relaxing it with the learned potential PET-OMat"}, "values": {"mean_charges_e": {"Gd": 1.84, "Cl": -0.74}, "mean_basin_volumes_Å3": {"Gd": 17.6, "Cl": 27.3}}, "ground_state": {"method": "r²SCAN+rVV10", "program": "our DFT code", "energy_above_hull_meV_per_atom": 0, "magnetic_order": "ferromagnetic", "kind_of_order_is_decided_in_this_method": false}, "notes_on_the_results": {"notes": ["The remaining notes are on the crystal's structure and ground state.", "The crystal's strongest bonds, judged by their lengths, formed layers before its relaxation, and now form a three-dimensional network.", "The magnetic order is undecided, since the lowest states are too close to rank with confidence.", "At its size, the gap in r²SCAN+rVV10 is typically 20 to 40% too narrow, by our tests, and can be under half the real one."]}, "run_times": {"this_property": ["Our DFT code, r²SCAN+rVV10 single point with Bader charges (14 atoms, 120 k-points, spin-polarised): 44 s on 16 vCPUs (AMD EPYC)."]}}